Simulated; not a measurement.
{"formula": "BaBiO2(NO3)", "space_group": "Cm", "property": "Raman spectrum", "method": {"name": "harmonic modes at Γ, from force constants, Born charges and Raman tensors by perturbation theory in r²SCAN, with Placzek's formula for a powder's areas at 532 nm and 300 K, off resonance", "program": "The DFT code, with our own scripts for the modes, their symmetries and their areas", "known_error": "In our tests on 40 insulators, half of 110 measured Raman lines were met within 1.4%, and nine in ten within 7%; the line of largest area was the one that is measured strongest in 8 of 10 crystals (whose spectra we took from memory), and no efficiency was set against a measured one."}, "notes": ["Strongest means of largest area. Widths aren't calculated, and a narrow line may stand taller.", "Only a few kinds of bond are examined in naming a mode's motion, so it may also stretch others.", "The vibrations are calculated without spin–orbit coupling, which can shift them with such heavy atoms.", "Stability away from Γ wasn't calculated."], "caution": "Some of these results are doubtful; see the notes after them.", "values": {"lines_allowed_by_symmetry": 45, "strongest_line_cm-1": 158, "strongest_line_percent_of_area": 11, "strongest_line_efficiency_1e-9_per_cm_per_sr": 110, "total_efficiency_1e-9_per_cm_per_sr": 1000, "lines": [{"frequency_cm-1": 15, "symmetry": "A″", "area_percent_of_strongest": null, "kinetic_energy_and_motion": "O 91%; turns NO₃ groups"}, {"frequency_cm-1": 33, "symmetry": "A″", "area_percent_of_strongest": null, "kinetic_energy_and_motion": "O 90%; turns NO₃ groups"}, {"frequency_cm-1": 68, "symmetry": "A′", "area_percent_of_strongest": 29, "kinetic_energy_and_motion": "O 64%, N 16%; shifts NO₃ groups"}, {"frequency_cm-1": 70, "symmetry": "A′", "area_percent_of_strongest": 20, "kinetic_energy_and_motion": "O 47%, Bi 31%"}, {"frequency_cm-1": 77, "symmetry": "A″", "area_percent_of_strongest": 28, "kinetic_energy_and_motion": "Bi 64%, Ba 22%"}, {"frequency_cm-1": 91, "symmetry": "A″", "area_percent_of_strongest": 12, "kinetic_energy_and_motion": "Ba 58%, Bi 30%"}, {"frequency_cm-1": 91, "symmetry": "A′", "area_percent_of_strongest": 7, "kinetic_energy_and_motion": "Ba 43%, O 40%"}, {"frequency_cm-1": 96, "symmetry": "A″", "area_percent_of_strongest": 3, "kinetic_energy_and_motion": "Ba 46%, Bi 39%"}, {"frequency_cm-1": 97, "symmetry": "A″", "area_percent_of_strongest": 1, "kinetic_energy_and_motion": "Ba 80%, Bi 16%"}, {"frequency_cm-1": 106, "symmetry": "A′", "area_percent_of_strongest": 32, "kinetic_energy_and_motion": "O 72%"}, {"frequency_cm-1": 114, "symmetry": "A″", "area_percent_of_strongest": 39, "kinetic_energy_and_motion": "O 75%, Ba 18%; turns NO₃ groups"}, {"frequency_cm-1": 122, "symmetry": "A′", "area_percent_of_strongest": 5, "kinetic_energy_and_motion": "Ba 66%, Bi 23%"}, {"frequency_cm-1": 128, "symmetry": "A′", "area_percent_of_strongest": 10, "kinetic_energy_and_motion": "O 70%"}, {"frequency_cm-1": 134, "symmetry": "A′", "area_percent_of_strongest": 12, "kinetic_energy_and_motion": "Ba 56%, Bi 21%, O 19%"}, {"frequency_cm-1": 138, "symmetry": "A″", "area_percent_of_strongest": 35, "kinetic_energy_and_motion": "O 93%; turns NO₃ groups"}, {"frequency_cm-1": 140, "symmetry": "A′", "area_percent_of_strongest": 42, "kinetic_energy_and_motion": "O 87%; turns NO₃ groups"}, {"frequency_cm-1": 148, "symmetry": "A″", "area_percent_of_strongest": 45, "kinetic_energy_and_motion": "O 74%"}, {"frequency_cm-1": 154, "symmetry": "A″", "area_percent_of_strongest": 71, "kinetic_energy_and_motion": "O 89%; turns NO₃ groups"}, {"frequency_cm-1": 158, "symmetry": "A′", "area_percent_of_strongest": 100, "kinetic_energy_and_motion": "Bi 59%, O 22%, Ba 17%"}, {"frequency_cm-1": 169, "symmetry": "A′", "area_percent_of_strongest": 56, "kinetic_energy_and_motion": "O 72%"}, {"frequency_cm-1": 173, "symmetry": "A″", "area_percent_of_strongest": 18, "kinetic_energy_and_motion": "Bi 86%"}, {"frequency_cm-1": 185, "symmetry": "A′", "area_percent_of_strongest": 29, "kinetic_energy_and_motion": "O 98%"}, {"frequency_cm-1": 228, "symmetry": "A′", "area_percent_of_strongest": 1, "kinetic_energy_and_motion": "O 95%"}, {"frequency_cm-1": 248, "symmetry": "A″", "area_percent_of_strongest": 21, "kinetic_energy_and_motion": "O 94%"}, {"frequency_cm-1": 290, "symmetry": "A′", "area_percent_of_strongest": "<1", "kinetic_energy_and_motion": "O 92%; stretches Bi–O"}, {"frequency_cm-1": 325, "symmetry": "A″", "area_percent_of_strongest": "<1", "kinetic_energy_and_motion": "O 100%; stretches Bi–O"}, {"frequency_cm-1": 370, "symmetry": "A′", "area_percent_of_strongest": "<1", "kinetic_energy_and_motion": "O 87%; stretches Bi–O"}, {"frequency_cm-1": 390, "symmetry": "A″", "area_percent_of_strongest": "<1", "kinetic_energy_and_motion": "O 95%"}, {"frequency_cm-1": 401, "symmetry": "A′", "area_percent_of_strongest": 16, "kinetic_energy_and_motion": "O 100%; stretches Bi–O"}, {"frequency_cm-1": 425, "symmetry": "A″", "area_percent_of_strongest": 6, "kinetic_energy_and_motion": "O 99%; stretches Bi–O"}, {"frequency_cm-1": 471, "symmetry": "A″", "area_percent_of_strongest": "<1", "kinetic_energy_and_motion": "O 99%; stretches Bi–O"}, {"frequency_cm-1": 536, "symmetry": "A′", "area_percent_of_strongest": 69, "kinetic_energy_and_motion": "O 99%; stretches Bi–O"}, {"frequency_cm-1": 558, "symmetry": "A″", "area_percent_of_strongest": "<1", "kinetic_energy_and_motion": "O 96%; stretches Bi–O"}, {"frequency_cm-1": 707, "symmetry": "A′", "area_percent_of_strongest": 2, "kinetic_energy_and_motion": "O 93%; bends NO₃ groups"}, {"frequency_cm-1": 715, "symmetry": "A′", "area_percent_of_strongest": 2, "kinetic_energy_and_motion": "O 93%; bends NO₃ groups"}, {"frequency_cm-1": 732, "symmetry": "A″", "area_percent_of_strongest": 3, "kinetic_energy_and_motion": "O 93%; bends NO₃ groups"}, {"frequency_cm-1": 733, "symmetry": "A″", "area_percent_of_strongest": 6, "kinetic_energy_and_motion": "O 93%; bends NO₃ groups"}, {"frequency_cm-1": 822, "symmetry": "A′", "area_percent_of_strongest": 10, "kinetic_energy_and_motion": "N 77%, O 23%; bends NO₃ groups"}, {"frequency_cm-1": 825, "symmetry": "A′", "area_percent_of_strongest": "<1", "kinetic_energy_and_motion": "N 77%, O 23%; bends NO₃ groups"}, {"frequency_cm-1": 1081, "symmetry": "A′", "area_percent_of_strongest": 62, "kinetic_energy_and_motion": "O 100%; stretches N–O symmetrically"}, {"frequency_cm-1": 1083, "symmetry": "A′", "area_percent_of_strongest": 99, "kinetic_energy_and_motion": "O 100%; stretches N–O symmetrically"}, {"frequency_cm-1": 1363, "symmetry": "A′", "area_percent_of_strongest": 7, "kinetic_energy_and_motion": "N 71%, O 29%; stretches N–O antisymmetrically"}, {"frequency_cm-1": 1384, "symmetry": "A′", "area_percent_of_strongest": 3, "kinetic_energy_and_motion": "N 71%, O 29%; stretches N–O antisymmetrically"}, {"frequency_cm-1": 1386, "symmetry": "A″", "area_percent_of_strongest": 3, "kinetic_energy_and_motion": "N 71%, O 29%; stretches N–O antisymmetrically"}, {"frequency_cm-1": 1419, "symmetry": "A″", "area_percent_of_strongest": 2, "kinetic_energy_and_motion": "N 71%, O 29%; stretches N–O antisymmetrically"}], "optical_modes_by_where_symmetry_allows_them": {"Raman and infrared": "24A′ + 21A″"}, "mean_electronic_permittivity": 3.38}, "structure": {"cell": {"a": 5.741, "b": 15.435, "c": 6.007, "beta": 89.42}, "sites": [["Ba", "4b", 0, 0.1521, 0], ["Bi", "4b", 0.0066, 0.3138, 0.4985], ["N", "2a", 0.0237, 0, 0.5332], ["N", "2a", 0.5406, 0, 0.0296], ["O", "2a", -0.0719, 0, 0.7236], ["O", "2a", 0.7212, 0, 0.1454], ["O", "4b", 0.071, 0.0705, 0.4418], ["O", "4b", 0.2577, 0.2503, 0.7216], ["O", "4b", 0.2558, 0.2486, 0.2758], ["O", "4b", 0.4527, 0.0707, -0.0281]], "relaxed_in": "r²SCAN", "starting_structure": "a calculated one from the Materials Project"}, "ground_state": {"method": "r²SCAN", "program": "dft", "energy_above_hull_meV_per_atom": 0, "magnetic_order": "none"}, "notes_on_the_results": {"notes": ["Its lines under 50 cm⁻¹ aren't counted among the strongest, in the shares or in the efficiencies. They lie close to the laser's own line, and their areas go nearly as the inverse square of an unsure frequency. As calculated, and in percent of the strongest line above 50 cm⁻¹, those areas are 368 at 15 and 78 at 33 cm⁻¹.", "The line at 1083 cm⁻¹ is 99% as strong as the strongest, so a small error could make them change places.", "In the vibration at 158 cm⁻¹, with the largest move of an atom taken as 0.1 Å, the first-order changes of length include −0.03 to +0.04 Å for Ba–O (2.65 to 2.97 Å long, and changing most at 2.97).", "For the three strongest lines above 50 cm⁻¹, the sites with at least 15% of the kinetic energy are: Bi (59%), Ba (17%) and O2 (15%) in the A′ line at 158 cm⁻¹; O6 (63%) and O2 (33%) in the A′ line at 1083 cm⁻¹; O3 (62%) in the A″ line at 154 cm⁻¹. An element's sites are numbered in the structure's order.", "With a least direct gap of only 2.60 eV in r²SCAN, the Raman strengths are rough, and in our test a gap of 1.2 eV gave ZnO the wrong strongest line. They grow fast as a gap narrows, so any error in the gap shows in them, and a laser of 2.33 eV that is near the real gap, or above it, gives other strengths, by resonance.", "The lowest frequency is too near zero to tell whether the crystal would distort, since for such a vibration a real one under 20 cm⁻¹ can't be told from an imaginary one.", "The polar mode at 15 cm⁻¹ is so soft that a small error in the forces would move it far.", "Polar modes are given at their transverse frequencies, with only the Raman area that is scattered within about 15 cm⁻¹ of those. Their longitudinal and oblique waves scatter at other frequencies, up to 1478 cm⁻¹, and are left out of the lines, the total and the shares.", "The remaining notes are on the crystal's structure and ground state.", "The crystal's relaxation moved far from the starting structure.", "Without spin–orbit coupling, a wide gap in r²SCAN of an oxide of Bi is typically within about 10% of the measured edge of absorption."]}, "run_times": {"this_property": ["r²SCAN DFPT Γ-point phonons, permittivity and Born charges with their ground state (16 atoms, 60 k-points, further k-points of its own for the field's response): 72 s on 16 vCPUs (Intel Xeon).", "r²SCAN DFPT Raman tensors and χ⁽²⁾ with their ground state (16 atoms, 4×4×4 k-mesh, 5×5×5 k-mesh for the density and further k-points of its own for the field's response): 2.6 min on 16 vCPUs (Intel Xeon).", "Together these used 61 vCPU-minutes."]}}